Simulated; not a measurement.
{"formula": "ZnTiO3", "space_group": "R-3", "property": "refractive index and optical absorption", "method": {"name": "r²SCAN by independent particles, moved to HSE06's gap, without excitons, local fields, phonons or spin–orbit coupling", "program": "dft", "known_error": "In our tests on 54 crystals with direct gaps over 1.2 eV, it missed the refractive index measured below the gap by 3% on average, while Abbe numbers were about a quarter too high, and absorption near the edge was often only half the measured."}, "notes": ["The onsets share the error of HSE06's gap. In our tests on 35 oxides of early transition metals to which it gave over 4 eV, HSE06's gap was always wider than the measured one, mostly an edge of absorption, by 1.0 eV on average.", "Coordinates of k are in the reciprocal axes of the conventional cell.", "The remaining notes are on the crystal's structure and ground state.", "In a wide-gap oxide of Ti, V, Nb, Ta, Mo or W, the gap in r²SCAN is typically 0 to 15% below the measured edge of absorption, by our tests."], "caution": "The crystal's structure or ground state is in some doubt; see the notes after the results.", "values": {"refractive_index_at_long_wavelengths": 2.2, "electronic_permittivity": 4.83, "refractive_index_at_589_nm": 2.26, "refractive_index_at_589_nm_by_polarisation": {"across c": 2.32, "along c": 2.15}, "birefringence_at_long_wavelengths": 0.148, "birefringence_at_589_nm": 0.163, "abbe_number": 26, "onset_of_direct_absorption_at_1_per_μm_eV": 4.88, "onset_above_band_gap_eV": 0.11, "onset_of_direct_absorption_at_10_per_μm_eV": 5.08, "direct_absorption_at_589_nm_per_μm": 0, "efficiency_of_an_ideal_solar_cell_0.5_μm_thick_by_direct_absorption_percent": 0.0}, "structure": {"cell": {"a": 5.071, "c": 13.872}, "sites": [["Zn", "6c", 0, 0, 0.1393], ["Ti", "6c", 0, 0, 0.3541], ["O", "18f", 0.0164, 0.3702, 0.9209]], "relaxed_in": "r²SCAN", "starting_structure": "a calculated one from the Materials Project"}, "ground_state": {"method": "r²SCAN", "program": "dft", "energy_above_hull_meV_per_atom": 9, "magnetic_order": "none"}, "notes_on_the_results": {"notes": ["Every transition is moved up by 1.29 eV, which makes the least direct gap 4.79 eV, as in HSE06. The band gap in HSE06 is 4.77 eV, and without phonons nothing is absorbed between the two.", "The transition across r²SCAN's least direct gap, at a point near k = (0.47, −0.41, 0.25), is weak: its Kane energy 2|p|²/m is 0.03 eV, as a mean over polarisations (0.05 across c and 0.00 along c). The first transition at that point whose mean Kane energy is 1 eV or more lies 2.93 eV higher.", "Some polarisation reaches 1 per μm at 4.86 eV, and at 4.97 eV all of them do, a spread of 0.11 eV. By axis, it is first reached at 4.86 eV across c and 4.97 eV along c.", "Up to 12 eV, the mean ε₂, smoothed, has peaks of 9.3 at 5.7 eV and 8.5 at 8.7 eV.", "The remaining notes are on the crystal's structure and ground state.", "Only estimates put some other structures of this formula higher, so one may still be lower. They rest partly on a stored DFT result in the DFT code's r²SCAN, and partly on structures that a learned potential relaxed, and DFT didn't."]}, "run_times": {"this_property": ["HSE06 single point with band energies (10 atoms, 4×4×4 k-mesh, bands at 4 k-points): 30 s on 16 vCPUs (AMD EPYC).", "r²SCAN single point with independent-particle optics, 2 runs (10 atoms, 196 k-points): 10 s (1 k-point for the optics, 27 empty bands) and 2.0 min (36 empty bands) on 4 vCPUs (AMD EPYC).", "Together these used 17 vCPU-minutes."]}}